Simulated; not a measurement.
{"material": "amorphous Ge₂₀Te₅₂S₂₈", "nominal_atomic_percent": {"Ge": 20.0, "S": 28.0, "Te": 52.0}, "how_its_cells_were_made": "A learned potential (a NEP) cooled 6 melts of about 100 atoms (starting temperature 1200 K) at 0.7 K/ps, under 0.3 GPa, and another, PET-MAD, annealed them. VASP, in r²SCAN+rVV10 without spin, then relaxed each glass's atoms and volume at 0 K. The melts were cooled under a load, which was chosen to bring six trial glasses near their measured densities. So fast a quench leaves more disorder than a real glass has, and the composition may really crystallise or unmix.", "cell": "Number 1 of 6. One cell's values scatter about the glass's.", "atoms_in_the_cell": {"Ge": 20, "S": 28, "Te": 52}, "structure": {"method": "A learned potential's quench, last relaxed in r²SCAN+rVV10 by our DFT code.", "cubic_cell_side_angstrom": 14.782, "positions_angstrom": {"Ge": [[2.4, 10.53, 12.31], [4.56, 2.35, 6.08], [10.85, 5.28, 12.64], [6.6, 6.95, 3.06], [3.74, 0.09, 0.95], [9.61, 3.25, 2.52], [4.37, 11.55, 0.22], [14.29, 11.4, 10.55], [6.13, 13.01, 2.77], [6.34, 3.72, 8.78], [9.66, 13.62, 2.35], [1.8, 7.11, 11.86], [12.18, 2.61, 12.02], [7.43, 3.98, 5.1], [5.71, 14.7, 8.26], [11.2, 12.56, 9.54], [14.13, 9.24, 13.28], [12.73, 9.83, 7.86], [7.25, 6.0, 14.06], [5.39, 9.6, 2.82]], "S": [[13.37, 13.17, 9.58], [4.79, 7.83, 4.04], [4.42, 11.4, 12.79], [7.46, 8.87, 2.28], [1.44, 12.25, 11.29], [6.03, 0.69, 6.17], [12.95, 4.52, 12.95], [8.17, 5.99, 4.33], [2.9, 6.48, 13.69], [6.45, 12.33, 0.65], [3.6, 14.46, 8.93], [10.04, 3.33, 11.8], [14.64, 9.78, 9.04], [14.38, 7.49, 11.95], [5.01, 0.14, 2.82], [4.27, 3.5, 7.96], [10.98, 10.35, 9.21], [2.6, 1.55, 5.49], [12.98, 10.87, 12.28], [1.31, 9.9, 14.14], [2.7, 12.86, 0.87], [7.93, 4.27, 7.27], [5.3, 3.79, 4.51], [5.05, 11.46, 3.98], [8.03, 13.3, 3.87], [2.84, 8.87, 10.9], [4.03, 9.53, 1.07], [8.77, 2.33, 4.44]], "Te": [[4.99, 0.56, 13.48], [11.98, 7.48, 6.89], [6.59, 8.29, 13.06], [0.96, 1.57, 13.06], [6.97, 1.47, 9.96], [0.39, 13.57, 6.48], [12.68, 11.4, 5.77], [2.28, 6.97, 6.33], [11.45, 2.09, 0.95], [1.95, 1.9, 1.49], [14.73, 0.05, 2.31], [1.11, 7.68, 2.54], [13.62, 2.05, 5.2], [1.16, 3.24, 6.59], [12.61, 0.37, 13.07], [13.33, 4.24, 2.1], [6.13, 7.19, 7.39], [12.64, 11.19, 1.61], [10.51, 14.05, 7.47], [1.24, 9.29, 5.35], [1.23, 5.4, 4.23], [10.74, 7.39, 11.11], [6.76, 3.99, 12.54], [9.99, 11.54, 0.85], [1.9, 5.11, 10.24], [9.74, 6.06, 0.13], [2.66, 12.58, 7.69], [12.0, 5.71, 9.07], [12.68, 8.64, 0.53], [11.3, 5.25, 3.53], [7.11, 12.51, 8.39], [8.31, 11.11, 11.51], [9.04, 0.56, 0.38], [8.41, 8.52, 8.12], [5.64, 5.38, 1.24], [0.8, 1.21, 10.27], [6.3, 5.79, 10.35], [11.63, 3.53, 6.05], [0.17, 6.12, 8.33], [3.51, 2.82, 12.93], [8.52, 10.22, 5.96], [10.13, 13.16, 11.85], [9.26, 9.05, 13.26], [1.27, 13.04, 3.89], [4.42, 9.41, 7.29], [7.37, 2.75, 1.07], [11.78, 14.05, 3.67], [10.43, 1.43, 9.09], [10.82, 9.71, 4.55], [5.21, 10.83, 9.47], [1.03, 5.81, 0.4], [13.26, 2.53, 9.55]]}}, "density": {"method": "The volume that VASP's r²SCAN+rVV10 gave after the learned potential's quench.", "known_error": "It was about 4% under the measured density in 32 chalcogenide glasses and films.", "g_per_cm3": 4.62}, "thermal_conductivity": {"method": "Calculated by the harmonic theory of Allen and Feldman, in r²SCAN+rVV10 without spin, by our plane-wave PAW DFT code. That relaxed the cell's atoms again at its volume, to 0.003 eV/Å, and found its force constants by perturbation theory, at 300 eV and Γ. They were interpolated to 4×4×4 wavevectors. The long-ranged forces of the Born charges are left out in this cell, where the filled and empty levels at that k-point, which may be a defect's, lie within 0.5 eV, and the levels there are smeared by 0.05 eV. A mode's diffusivity sums its couplings to the others by the heat flux, and we gave that sum's delta function a Gaussian's standard deviation of 0.37 meV, which is four spacings of the lower half of the modes. The modes have Bose–Einstein statistics, and the structure is frozen at every temperature. Anharmonicity, the long free paths of sound waves, any electrons' heat and a film's interfaces are left out.", "known_error": "It usually reads low, and it failed its check on changes. For about 35 chalcogenide glasses and films at room temperature, it gave a median of about 0.75 of the measured value, and 0.6 to 1.15 for eight in ten. Most bulk selenides read about 0.7, as did Ge₂Sb₂Te₅, the best-measured film, while one laboratory's films and two Te-rich glasses mostly read high. It followed the changes among bulk Ge–Ga–Se glasses, but among like tellurides it did worse than assuming none. Other temperatures are unchecked, and many such glasses soften or crystallise below 600 K.", "at_300_k_w_per_m_k": 0.117, "along_x_y_and_z_at_300_k_w_per_m_k": [0.112, 0.121, 0.119], "by_temperature_w_per_m_k": {"100 K": 0.109, "150 K": 0.114, "200 K": 0.116, "250 K": 0.117, "300 K": 0.117, "400 K": 0.118, "500 K": 0.118, "600 K": 0.118}}, "run_times": ["r²SCAN+rVV10 relaxation, perturbation theory and Allen–Feldman sums in our DFT code (100 atoms): 897 s on 16 vCPUs (AMD EPYC)."]}